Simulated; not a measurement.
{"material": "BaZrO₃/SrZrO₃ on BaZrO₃(001)", "family": "junctions of perovskite oxides", "design": {"substrate": "BaZrO3", "face": "001", "first": "BaZrO3", "second": "SrZrO3"}, "junction": "BaZrO₃/SrZrO₃ on BaZrO₃(001)", "structure": "perovskite", "substrate": "BaZrO₃", "face": "(001)", "method": {"program": "dft", "version": "0.2.0 for most permittivities and relaxations of superlattices", "settings": "PAW at 520 eV. Each layer is relaxed in r²SCAN as a strained bulk crystal. Its band edges are those of a dielectric-dependent hybrid, which is PBE0 with its share of exact exchange set once to the inverse of the layer's electronic permittivity in r²SCAN. r²SCAN adds the shifts from a finer k-mesh and from spin–orbit coupling. The potentials at the atoms of an r²SCAN superlattice line up the two layers, whose middles are held while the interfaces relax, and the barriers are the mean of its two interfaces'."}, "check_against_measurements": {"summary": "The barrier for holes was compared with five measured junctions (Schafranek et al., 2011; Treske et al., 2015; Baniecki et al., 2017; Kim et al., 2019; Hoffmann et al., 2026), which are too few for a verdict. Two of the five are photoemission values that their authors think 0.3 and 0.4 eV too small, and two more junctions were left out since laboratories disagree. Its mean error was 0.58 eV in a value, more than the measured values' mean size of 0.34 eV, and 0.43 eV in a change between two junctions, which beats predicting no change (0.73 eV) only through one of the five. Two barriers calculated as 1.1 eV were measured as 0.16 and 0.30 eV, and one calculated as −0.54 eV as 0.15 eV. HSE06, which hadn't been chosen beforehand, did better on the same five, with 0.37 eV in a value and 0.16 eV in a change. The barrier for electrons did worse than predicting no change, with a mean error of 1.2 eV on six junctions, whose values were derived from valence offsets and gaps, or from tunnelling fits that their authors call underestimates (Kim et al., 2017 and 2019; Cho et al., 2021). Alloys and the gaps are unchecked.", "properties": {"barrier for holes": {"bar": "missed, with too few cases, an error in a change of 0.43 eV, against a bar of 0.35 and 0.73 for predicting no change, and an error in a value of 0.58 eV, against a bar of 0.17", "least_change_taken_as_resolved": "0.75 eV"}}, "failed": {"barrier for electrons": "an error in a change of 0.83 eV, against a bar of 0.13 and 0.27 for predicting no change"}}, "warnings": "An alloy is one small ordered cell, the interfaces are undoped, and the atoms don't vibrate. Whether a layer could be grown, or would relax its strain, separate or take another structure, is untested. Each bulk layer keeps a centre of inversion, so a ferroelectric is calculated unpolarised. The superlattice's free planes can polarise. In five junctions with a titanate, barring their moves in the plane changed the r²SCAN line-up by up to 0.05 eV. Relaxed in the DFT code's r²SCAN, eleven alloys' lattice constants lay from 0.1% below to 0.8% above the interpolated ones, so an alloy's strains can be out by that much. Two B cations in equal amounts are in rock-salt order, whose gap may be far from a random alloy's. The layers share an AO plane at one interface and a BO₂ plane at the other, and the barriers are the mean of the two. Those planes leave no charge even where the cations' valences differ, so any electron gas is left out.", "definitions": "The barrier for electrons is the second layer's conduction edge less the first's, and that for holes is the first's valence edge less the second's. Of the four methods, the last is the result, and the only one that the check against measurements speaks of. The substrate only sets the lattice in the plane. Strain is positive under tension, against a lattice that in an alloy is interpolated linearly between calculated ones.", "barriers_from_the_first_layer_into_the_second_eV": {"r²SCAN": {"electrons": 0.311, "holes": 0.097}, "HSE06": {"electrons": 0.366, "holes": 0.102}, "dielectric-dependent hybrid": {"electrons": 0.406, "holes": 0.179}, "that hybrid with spin–orbit coupling": {"electrons": 0.424, "holes": 0.185}}, "calculated_alignment": "straddling (type I)", "layers": [{"material": "BaZrO₃", "is_an_ordered_model_of_an_alloy": false, "strains_along_the_cell_vectors_in_the_plane_percent": [0.0, 0.0], "principal_strains_in_the_plane_percent": [0.0, 0.0], "strain_along_the_growth_percent": 0.01, "mean_bonds_A": {"Zr–O": 2.103}, "mean_B_O_B_angles_degrees": {"in the plane": 179.7, "across the plane": 179.6}, "electronic_permittivity_r2scan": 4.48, "share_of_exact_exchange": 0.223, "orbitals_of_the_edges_r2scan": {"valence": {"O 2p": 1.0}, "conduction": {"Zr 4d": 1.0}}, "gap_eV": {"r²SCAN": 3.732, "HSE06": 4.691, "dielectric-dependent hybrid": 5.195, "that hybrid with spin–orbit coupling": 5.163}, "structure_before_relaxing_A": {"symbols": ["O", "O", "O", "O", "O", "O", "O", "O", "O", "O", "O", "O", "Zr", "Zr", "Zr", "Zr", "Ba", "Ba", "Ba", "Ba"], "cell": [[5.947, 0.0, 0.0], [0.0, 5.947, 0.0], [0.0, 0.0, 8.41]], "positions": [[1.338075, 1.635425, -0.210258], [4.311575, 1.338075, 0.210258], [1.635425, 4.608925, -0.210258], [4.608925, 4.311575, 0.210258], [0.297338, 0.0, 2.1025], [2.676162, 2.9735, 2.1025], [1.338075, 1.635425, 4.415258], [4.311575, 1.338075, 3.994742], [1.635425, 4.608925, 4.415258], [4.608925, 4.311575, 3.994742], [-0.297338, 0.0, 6.3075], [3.270838, 2.9735, 6.3075], [0.0, 0.0, 0.0], [2.9735, 2.9735, 0.0], [0.0, 0.0, 4.205], [2.9735, 2.9735, 4.205], [2.9735, 0.0, 2.1025], [0.0, 2.9735, 2.1025], [2.9735, 0.0, 6.3075], [0.0, 2.9735, 6.3075]]}, "structure_after_relaxing_A": {"symbols": ["O", "O", "O", "O", "O", "O", "O", "O", "O", "O", "O", "O", "Zr", "Zr", "Zr", "Zr", "Ba", "Ba", "Ba", "Ba"], "cell": [[5.947, 0.0, 0.0], [0.0, 5.947, 0.0], [0.0, 0.0, 8.410526]], "positions": [[1.486929, 1.486549, 8.405404], [4.460429, 1.486951, 0.005122], [1.486571, 4.460049, 8.405404], [4.460071, 4.460451, 0.005122], [0.007461, -0.000198, 2.102632], [2.966039, 2.973302, 2.102632], [1.486929, 1.486549, 4.210385], [4.460429, 1.486951, 4.200141], [1.486571, 4.460049, 4.210385], [4.460071, 4.460451, 4.200141], [5.939539, 0.000198, 6.307895], [2.980961, 2.973698, 6.307895], [-0.0, -0.0, 0.0], [2.9735, 2.9735, 0.0], [-0.0, -0.0, 4.205263], [2.9735, 2.9735, 4.205263], [2.973296, -0.000427, 2.102632], [0.000204, 2.973073, 2.102632], [2.973704, 0.000427, 6.307895], [-0.000204, 2.973927, 6.307895]]}}, {"material": "SrZrO₃", "is_an_ordered_model_of_an_alloy": false, "strains_along_the_cell_vectors_in_the_plane_percent": [2.32, 2.32], "principal_strains_in_the_plane_percent": [2.32, 2.32], "strain_along_the_growth_percent": -1.47, "mean_bonds_A": {"Zr–O": 2.12}, "mean_B_O_B_angles_degrees": {"in the plane": 158.8, "across the plane": 153.3}, "electronic_permittivity_r2scan": 4.25, "share_of_exact_exchange": 0.235, "orbitals_of_the_edges_r2scan": {"valence": {"O 2p": 0.988}, "conduction": {"O 2p": 0.02, "Zr 4d": 0.969, "Sr 5s": 0.008}}, "gap_eV": {"r²SCAN": 4.141, "HSE06": 5.16, "dielectric-dependent hybrid": 5.779, "that hybrid with spin–orbit coupling": 5.772}, "structure_before_relaxing_A": {"symbols": ["O", "O", "O", "O", "O", "O", "O", "O", "O", "O", "O", "O", "Zr", "Zr", "Zr", "Zr", "Sr", "Sr", "Sr", "Sr"], "cell": [[5.947, 0.0, 0.0], [0.0, 5.947, 0.0], [0.0, 0.0, 8.107527]], "positions": [[1.338075, 1.635425, -0.202674], [4.311575, 1.338075, 0.202674], [1.635425, 4.608925, -0.202674], [4.608925, 4.311575, 0.202674], [0.297371, 0.0, 2.026882], [2.676129, 2.9735, 2.026882], [1.338075, 1.635425, 4.256437], [4.311575, 1.338075, 3.85109], [1.635425, 4.608925, 4.256437], [4.608925, 4.311575, 3.85109], [-0.297371, 0.0, 6.080645], [3.270871, 2.9735, 6.080645], [0.0, 0.0, 0.0], [2.9735, 2.9735, 0.0], [0.0, 0.0, 4.053764], [2.9735, 2.9735, 4.053764], [2.9735, 0.0, 2.026882], [0.0, 2.9735, 2.026882], [2.9735, 0.0, 6.080645], [0.0, 2.9735, 6.080645]]}, "structure_after_relaxing_A": {"symbols": ["O", "O", "O", "O", "O", "O", "O", "O", "O", "O", "O", "O", "Zr", "Zr", "Zr", "Zr", "Sr", "Sr", "Sr", "Sr"], "cell": [[5.947, 0.0, 0.0], [0.0, 5.947, 0.0], [0.0, 0.0, 8.099534]], "positions": [[1.334339, 1.641903, 7.771896], [4.307839, 1.331597, 0.327638], [1.639161, 4.615403, 7.771896], [4.612661, 4.305097, 0.327638], [0.4692, 0.107492, 2.024884], [2.5043, 3.080992, 2.024884], [1.334339, 1.641903, 4.377406], [4.307839, 1.331597, 3.722129], [1.639161, 4.615403, 4.377406], [4.612661, 4.305097, 3.722129], [5.4778, -0.107492, 6.074651], [3.4427, 2.866008, 6.074651], [0.0, 0.0, -0.0], [2.9735, 2.9735, -0.0], [0.0, 0.0, 4.049767], [2.9735, 2.9735, 4.049767], [3.01206, -0.158905, 2.024884], [-0.03856, 2.814595, 2.024884], [2.93494, 0.158905, 6.074651], [0.03856, 3.132405, 6.074651]]}}], "superlattice": {"thicknesses_A": {"BaZrO₃": 23.1, "SrZrO₃": 26.3}, "atoms_held": [1, 3, 6, 8, 11, 14, 17, 20, 23, 26, 29, 31, 34, 36, 39, 42, 45, 48, 51, 53, 56, 59, 63, 66, 70, 73, 76, 79, 82, 85, 89, 92, 95, 98, 102, 105, 108, 111, 115, 118], "structure_before_relaxing_A": {"symbols": ["O", "O", "O", "O", "O", "O", "O", "O", "O", "O", "O", "O", "O", "O", "O", "O", "O", "O", "O", "O", "O", "O", "O", "O", "O", "O", "O", "O", "O", "O", "O", "O", "O", "Zr", "Zr", "Zr", "Zr", "Zr", "Zr", "Zr", "Zr", "Zr", "Zr", "Zr", "Ba", "Ba", "Ba", "Ba", "Ba", "Ba", "Ba", "Ba", "Ba", "Ba", "Ba", "O", "O", "O", "O", "O", "O", "O", "O", "O", "O", "O", "O", "O", "O", "O", "O", "O", "O", "O", "O", "O", "O", "O", "O", "O", "O", "O", "O", "O", "O", "O", "O", "O", "O", "O", "O", "O", "O", "O", "Zr", "Zr", "Zr", "Zr", "Zr", "Zr", "Zr", "Zr", "Zr", "Zr", "Zr", "Zr", "Zr", "Sr", "Sr", "Sr", "Sr", "Sr", "Sr", "Sr", "Sr", "Sr", "Sr", "Sr", "Sr", "Sr"], "cell": [[5.947, 0.0, 0.0], [0.0, 5.947, 0.0], [0.0, 0.0, 49.452432]], "positions": [[1.486929, 1.486549, 49.44731], [1.486929, 1.486549, 8.405404], [1.486929, 1.486549, 16.81593], [4.460429, 1.486951, 8.415648], [4.460429, 1.486951, 16.826174], [1.486571, 4.460049, 49.44731], [1.486571, 4.460049, 8.405404], [1.486571, 4.460049, 16.81593], [4.460071, 4.460451, 8.415648], [4.460071, 4.460451, 16.826174], [0.007461, 5.946802, 2.102632], [0.007461, 5.946802, 10.513158], [0.007461, 5.946802, 18.923684], [2.966039, 2.973302, 2.102632], [2.966039, 2.973302, 10.513158], [2.966039, 2.973302, 18.923684], [1.486929, 1.486549, 4.210385], [1.486929, 1.486549, 12.620911], [1.486929, 1.486549, 21.031437], [4.460429, 1.486951, 4.200141], [4.460429, 1.486951, 12.610667], [4.460429, 1.486951, 21.021193], [1.486571, 4.460049, 4.210385], [1.486571, 4.460049, 12.620911], [1.486571, 4.460049, 21.031437], [4.460071, 4.460451, 4.200141], [4.460071, 4.460451, 12.610667], [4.460071, 4.460451, 21.021193], [5.939539, 0.000198, 6.307895], [5.939539, 0.000198, 14.718421], [2.980961, 2.973698, 6.307895], [2.980961, 2.973698, 14.718421], [2.980961, 2.973698, 23.128947], [-0.0, -0.0, -0.0], [-0.0, -0.0, 8.410526], [-0.0, -0.0, 16.821052], [2.9735, 2.9735, 8.410526], [2.9735, 2.9735, 16.821052], [-0.0, -0.0, 4.205263], [-0.0, -0.0, 12.615789], [-0.0, -0.0, 21.026315], [2.9735, 2.9735, 4.205263], [2.9735, 2.9735, 12.615789], [2.9735, 2.9735, 21.026315], [2.973296, 5.946573, 2.102632], [2.973296, 5.946573, 10.513158], [2.973296, 5.946573, 18.923684], [0.000204, 2.973073, 2.102632], [0.000204, 2.973073, 10.513158], [0.000204, 2.973073, 18.923684], [2.973704, 0.000427, 6.307895], [2.973704, 0.000427, 14.718421], [5.946796, 2.973927, 6.307895], [5.946796, 2.973927, 14.718421], [5.946796, 2.973927, 23.128947], [1.334339, 1.641903, 24.826192], [1.334339, 1.641903, 32.925726], [1.334339, 1.641903, 41.02526], [4.307839, 1.331597, 25.481468], [4.307839, 1.331597, 33.581002], [4.307839, 1.331597, 41.680536], [4.307839, 1.331597, 0.327638], [1.639161, 4.615403, 24.826192], [1.639161, 4.615403, 32.925726], [1.639161, 4.615403, 41.02526], [4.612661, 4.305097, 25.481468], [4.612661, 4.305097, 33.581002], [4.612661, 4.305097, 41.680536], [4.612661, 4.305097, 0.327638], [0.4692, 0.107492, 27.178714], [0.4692, 0.107492, 35.278248], [0.4692, 0.107492, 43.377782], [2.5043, 3.080992, 27.178714], [2.5043, 3.080992, 35.278248], [2.5043, 3.080992, 43.377782], [1.334339, 1.641903, 29.531236], [1.334339, 1.641903, 37.63077], [1.334339, 1.641903, 45.730304], [4.307839, 1.331597, 28.875959], [4.307839, 1.331597, 36.975493], [4.307839, 1.331597, 45.075027], [1.639161, 4.615403, 29.531236], [1.639161, 4.615403, 37.63077], [1.639161, 4.615403, 45.730304], [4.612661, 4.305097, 28.875959], [4.612661, 4.305097, 36.975493], [4.612661, 4.305097, 45.075027], [5.4778, 5.839508, 23.128947], [5.4778, 5.839508, 31.228481], [5.4778, 5.839508, 39.328015], [5.4778, 5.839508, 47.427549], [3.4427, 2.866008, 31.228481], [3.4427, 2.866008, 39.328015], [3.4427, 2.866008, 47.427549], [-0.0, -0.0, 25.15383], [-0.0, -0.0, 33.253364], [-0.0, -0.0, 41.352898], [2.9735, 2.9735, 25.15383], [2.9735, 2.9735, 33.253364], [2.9735, 2.9735, 41.352898], [2.9735, 2.9735, -0.0], [-0.0, -0.0, 29.203597], [-0.0, -0.0, 37.303131], [-0.0, -0.0, 45.402665], [2.9735, 2.9735, 29.203597], [2.9735, 2.9735, 37.303131], [2.9735, 2.9735, 45.402665], [3.01206, 5.788095, 27.178714], [3.01206, 5.788095, 35.278248], [3.01206, 5.788095, 43.377782], [5.90844, 2.814595, 27.178714], [5.90844, 2.814595, 35.278248], [5.90844, 2.814595, 43.377782], [2.93494, 0.158905, 23.128947], [2.93494, 0.158905, 31.228481], [2.93494, 0.158905, 39.328015], [2.93494, 0.158905, 47.427549], [0.03856, 3.132405, 31.228481], [0.03856, 3.132405, 39.328015], [0.03856, 3.132405, 47.427549]]}, "structure_after_relaxing_A": {"symbols": ["O", "O", "O", "O", "O", "O", "O", "O", "O", "O", "O", "O", "O", "O", "O", "O", "O", "O", "O", "O", "O", "O", "O", "O", "O", "O", "O", "O", "O", "O", "O", "O", "O", "Zr", "Zr", "Zr", "Zr", "Zr", "Zr", "Zr", "Zr", "Zr", "Zr", "Zr", "Ba", "Ba", "Ba", "Ba", "Ba", "Ba", "Ba", "Ba", "Ba", "Ba", "Ba", "O", "O", "O", "O", "O", "O", "O", "O", "O", "O", "O", "O", "O", "O", "O", "O", "O", "O", "O", "O", "O", "O", "O", "O", "O", "O", "O", "O", "O", "O", "O", "O", "O", "O", "O", "O", "O", "O", "O", "Zr", "Zr", "Zr", "Zr", "Zr", "Zr", "Zr", "Zr", "Zr", "Zr", "Zr", "Zr", "Zr", "Sr", "Sr", "Sr", "Sr", "Sr", "Sr", "Sr", "Sr", "Sr", "Sr", "Sr", "Sr", "Sr"], "cell": [[5.947, 0.0, 0.0], [0.0, 5.947, 0.0], [0.0, 0.0, 49.452432]], "positions": [[1.385974, 1.593017, 49.217338], [1.486929, 1.486549, 8.405404], [1.498687, 1.474661, 16.770719], [4.460429, 1.486951, 8.415648], [4.472857, 1.499971, 16.880701], [1.58805, 4.566422, 49.217306], [1.486571, 4.460049, 8.405404], [1.47268, 4.446949, 16.754861], [4.460071, 4.460451, 8.415648], [4.449349, 4.471056, 16.867481], [0.190138, 5.952116, 2.105031], [0.007461, 5.946802, 10.513158], [0.142556, 5.928314, 18.92351], [2.784198, 2.978556, 2.105024], [2.966039, 2.973302, 10.513158], [2.822499, 2.994516, 18.921453], [1.516784, 1.454149, 4.297684], [1.486929, 1.486549, 12.620911], [1.490038, 1.495405, 21.167433], [4.484371, 1.507298, 4.12655], [4.460429, 1.486951, 12.610667], [4.449346, 1.472123, 20.840644], [1.45725, 4.427663, 4.297817], [1.486571, 4.460049, 12.620911], [1.549349, 4.521729, 21.217881], [4.436715, 4.480776, 4.126341], [4.460071, 4.460451, 12.610667], [4.498087, 4.435013, 20.88305], [5.887193, 3.4e-05, 6.307724], [5.939539, 0.000198, 14.718421], [3.033541, 2.973571, 6.307727], [2.980961, 2.973698, 14.718421], [3.247568, 2.858775, 23.087574], [-0.019049, 0.032766, 0.002887], [0.0, 0.0, 8.410526], [0.013154, -0.002014, 16.821534], [2.9735, 2.9735, 8.410526], [2.961384, 2.975672, 16.820715], [0.013834, -0.003107, 4.206226], [0.0, 0.0, 12.615789], [-0.004182, 0.011327, 21.025702], [2.960085, 2.970395, 4.206223], [2.9735, 2.9735, 12.615789], [2.996951, 2.989446, 21.02123], [2.982315, 5.941212, 2.12697], [2.973296, 5.946573, 10.513158], [2.980983, 5.950426, 18.921344], [-0.0082, 2.96769, 2.126974], [0.000204, 2.973073, 10.513158], [-0.0024, 2.971163, 18.900691], [2.979361, -0.002094, 6.31334], [2.973704, 0.000427, 14.718421], [5.941357, 2.971394, 6.31332], [5.946796, 2.973927, 14.718421], [5.97189, 3.004381, 23.069388], [1.399412, 1.591816, 24.929767], [1.334339, 1.641903, 32.925726], [1.33475, 1.642625, 41.023275], [4.360794, 1.361358, 25.442792], [4.307839, 1.331597, 33.581002], [4.307391, 1.332481, 41.681949], [4.352545, 1.382452, 0.208327], [1.678233, 4.628947, 24.835677], [1.639161, 4.615403, 32.925726], [1.638602, 4.616041, 41.023289], [4.624816, 4.311497, 25.425745], [4.612661, 4.305097, 33.581002], [4.613029, 4.306015, 41.681897], [4.568563, 4.356078, 0.208408], [0.455378, 0.068411, 27.180741], [0.4692, 0.107492, 35.278248], [0.470106, 0.114054, 43.37712], [2.521757, 3.106959, 27.176645], [2.5043, 3.080992, 35.278248], [2.503584, 3.08747, 43.37714], [1.329694, 1.646055, 29.510869], [1.334339, 1.641903, 37.63077], [1.319327, 1.660454, 45.7297], [4.3055, 1.326739, 28.864493], [4.307839, 1.331597, 36.975493], [4.296613, 1.323866, 45.090391], [1.642212, 4.615025, 29.540496], [1.639161, 4.615403, 37.63077], [1.654594, 4.633967, 45.729612], [4.621406, 4.295361, 28.88248], [4.612661, 4.305097, 36.975493], [4.624209, 4.297382, 45.090312], [5.58824, 5.967576, 23.091618], [5.476512, 5.842938, 31.228786], [5.4778, 5.839508, 39.328015], [5.518787, 5.851382, 47.427172], [3.442452, 2.858411, 31.227434], [3.4427, 2.866008, 39.328015], [3.402298, 2.878036, 47.427168], [0.039537, -0.025946, 25.150289], [0.0, 0.0, 33.253364], [0.000472, -0.000512, 41.35216], [2.983334, 2.956646, 25.156802], [2.9735, 2.9735, 33.253364], [2.973159, 2.972976, 41.352184], [2.993267, 3.006272, 0.002881], [-0.001288, -0.004624, 29.204098], [0.0, 0.0, 37.303131], [0.008715, -0.000773, 45.402464], [2.978728, 2.978028, 29.202621], [2.9735, 2.9735, 37.303131], [2.965117, 2.972745, 45.402463], [3.013405, 5.797667, 27.144106], [3.01206, 5.788095, 35.278248], [3.014649, 5.78387, 43.382593], [5.924251, 2.807199, 27.181115], [5.90844, 2.814595, 35.278248], [5.906074, 2.810362, 43.382531], [2.983145, 0.104002, 23.055757], [2.934264, 0.161339, 31.226046], [2.93494, 0.158905, 39.328015], [2.957683, 0.155833, 47.452619], [0.040254, 3.13167, 31.225787], [0.03856, 3.132405, 39.328015], [0.016373, 3.12935, 47.452688]]}}, "run_times": ["r²SCAN relaxation of a strained layer in the DFT code, 4 runs (20 atoms): 40 to 77 s each on 16 vCPUs (AMD EPYC).", "r²SCAN bands and permittivity of a strained layer in the DFT code, 2 runs (20 atoms): 71 to 113 s each on 16 vCPUs (AMD EPYC).", "r²SCAN, HSE06, dielectric-dependent hybrid and spin–orbit levels of a strained layer in the DFT code, 2 runs (20 atoms): 105 to 157 s each on 16 vCPUs (AMD EPYC).", "r²SCAN relaxation of the superlattice (120 atoms): 171 s on 16 vCPUs (AMD EPYC)."]}